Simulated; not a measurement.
{"material": "amorphous La₀.₈Be₀.₂O₁.₄ on GaN", "family": "amorphous insulators on GaN and silicon carbide", "design": {"channel": "GaN", "host": "La", "guest": "Be", "share": 0.2, "nitrogen": 0}, "what": "one periodic stack of amorphous La₀.₈Be₀.₂O₁.₄ and GaN(0001), with two interfaces", "formula": "Be9Ga120La36H18N120O72", "method": "Quenched from the melt with the learned potential PET-MAD, and partly relaxed in r²SCAN with the channel's inner planes held. The barriers use this stack's line-up, HSE06 edges for the channel, and dielectric-dependent PBE0 edges for the vibrating glass. The channel is two mirrored halves, whose backs are capped with hydrogen and face each other across a gap.", "check_against_measurements": {"summary": "Barriers for holes were compared with 18 photoemission values from three groups, mostly of simple oxides on GaN. A change of insulator within one group's values was 0.63 eV off, against 1.03 eV for predicting no change, but among the metal oxides alone it was hardly better than predicting no change. Barriers for electrons failed the same check (1.6 eV off, no better than no change), and oxynitrides, the interface's own dipole and the other properties are unchecked.", "properties": {"barrier for holes": {"bar": "missed, with an error in a change of 0.63 eV, where 0.5 was allowed and predicting no change gives 1.03", "least_change_taken_as_resolved": "0.65 eV"}}, "failed": {"barrier for electrons": "an error in a change of 1.63 eV, against a bar of 0.50 and 1.60 for predicting no change"}}, "known_limit": "Against 12 measured cases on GaN and SiC, ten of this method's conduction edges were within about 0.8 eV, as often high as low. MgO's was about 3 eV too low, and that of an oxide of Al and Ti 1.5 eV too high. So a change in the barrier for electrons between insulators was no better than predicting none.", "caveats": ["By our own rule, a cell is partly crystallised if its cations' strongest Bragg peak is over half a perfect crystal's. Glassy ones have 0.15 to 0.4 of it, and some lie between.", "The hybrid's gaps of these glasses can miss those of real films by about 2 eV either way. Silica's is 9.9 eV against a measured 8.9 (Afanas'ev and Stesmans, 2000), and MgO's barriers on GaN are 2.3 eV for holes and 0.1 for electrons, against a measured 1.2 and 2.8 (Supardan and colleagues, 2019)."], "against_photoemission": "This very pair wasn't compared. In the check's La₂O₃ on GaN, the barrier for holes is 0.97 eV below one group's measured value. This design may miss by another amount.", "quench_ps": 13.8, "partly_crystallised": false, "strongest_bragg_peak_of_the_cations": 0.215, "barriers_ev": {"electrons": 1.774, "holes": 0.308}, "r2scan_gap_at_one_k_point_ev": 2.19, "largest_force_left_ev_angstrom": 0.411, "structure_from_learned_potential": {"lattice_angstrom": [[9.567, 5.524, 0.0], [-9.567, 5.524, 0.0], [0.0, 0.0, 47.848]], "sites_fractional": [["Ga", 0.0125, 0.5027, 0.5883], ["Ga", 0.1628, 0.8363, 0.586], ["Ga", 0.0011, 0.0023, 0.5868], ["Ga", 0.1767, 0.3315, 0.5888], ["Ga", 0.3428, 0.6658, 0.5831], ["Ga", 0.3405, 0.1704, 0.5881], ["Ga", 0.5019, 0.5019, 0.5776], ["Ga", 0.6677, 0.8415, 0.584], ["Ga", 0.4927, 0.9939, 0.5858], ["Ga", 0.6726, 0.3409, 0.588], ["Ga", 0.8355, 0.6732, 0.5875], ["Ga", 0.84, 0.1709, 0.5882], ["N", 0.1737, 0.6707, 0.5738], ["N", 0.3315, 0.002, 0.5728], ["N", 0.1719, 0.1658, 0.5736], ["N", 0.3328, 0.4951, 0.5708], ["N", 0.5017, 0.8361, 0.5706], ["N", 0.5057, 0.3359, 0.573], ["N", 0.6688, 0.6709, 0.5726], ["N", 0.8365, 0.0056, 0.5728], ["N", 0.6674, 0.1686, 0.5755], ["N", 0.8424, 0.5058, 0.575], ["N", 0.9972, 0.8349, 0.5724], ["N", 0.0086, 0.3353, 0.5745], ["Ga", 0.1667, 0.6672, 0.5323], ["Ga", 0.3328, 0.0002, 0.5322], ["Ga", 0.1675, 0.1666, 0.5328], ["Ga", 0.3307, 0.4984, 0.5303], ["Ga", 0.5002, 0.8343, 0.5307], ["Ga", 0.5003, 0.3306, 0.5313], ["Ga", 0.6693, 0.6691, 0.531], ["Ga", 0.8349, 0.0019, 0.532], ["Ga", 0.6672, 0.1667, 0.5332], ["Ga", 0.8351, 0.5009, 0.5331], ["Ga", 0.9998, 0.834, 0.532], ["Ga", 0.0013, 0.3336, 0.5331], ["N", 0.0, 0.5, 0.5187], ["N", 0.1667, 0.8333, 0.5187], ["N", 0.0, 0.0, 0.5187], ["N", 0.1667, 0.3333, 0.5187], ["N", 0.3333, 0.6667, 0.5187], ["N", 0.3333, 0.1667, 0.5187], ["N", 0.5, 0.5, 0.5187], ["N", 0.6667, 0.8333, 0.5187], ["N", 0.5, 0.0, 0.5187], ["N", 0.6667, 0.3333, 0.5187], ["N", 0.8333, 0.6667, 0.5187], ["N", 0.8333, 0.1667, 0.5187], ["Ga", 0.0, 0.5, 0.4778], ["Ga", 0.1667, 0.8333, 0.4778], ["Ga", 0.0, 0.0, 0.4778], ["Ga", 0.1667, 0.3333, 0.4778], ["Ga", 0.3333, 0.6667, 0.4778], ["Ga", 0.3333, 0.1667, 0.4778], ["Ga", 0.5, 0.5, 0.4778], ["Ga", 0.6667, 0.8333, 0.4778], ["Ga", 0.5, 0.0, 0.4778], ["Ga", 0.6667, 0.3333, 0.4778], ["Ga", 0.8333, 0.6667, 0.4778], ["Ga", 0.8333, 0.1667, 0.4778], ["N", 0.1667, 0.6667, 0.4644], ["N", 0.3333, 1.0, 0.4644], ["N", 0.1667, 0.1667, 0.4644], ["N", 0.3333, 0.5, 0.4644], ["N", 0.5, 0.8333, 0.4644], ["N", 0.5, 0.3333, 0.4644], ["N", 0.6667, 0.6667, 0.4644], ["N", 0.8333, 1.0, 0.4644], ["N", 0.6667, 0.1667, 0.4644], ["N", 0.8333, 0.5, 0.4644], ["N", 0.0, 0.8333, 0.4644], ["N", 1.0, 0.3333, 0.4644], ["Ga", 0.1667, 0.6667, 0.4235], ["Ga", 0.3333, 1.0, 0.4235], ["Ga", 0.1667, 0.1667, 0.4235], ["Ga", 0.3333, 0.5, 0.4235], ["Ga", 0.5, 0.8333, 0.4235], ["Ga", 0.5, 0.3333, 0.4235], ["Ga", 0.6667, 0.6667, 0.4235], ["Ga", 0.8333, 1.0, 0.4235], ["Ga", 0.6667, 0.1667, 0.4235], ["Ga", 0.8333, 0.5, 0.4235], ["Ga", 0.0, 0.8333, 0.4235], ["Ga", 1.0, 0.3333, 0.4235], ["N", 0.0, 0.5, 0.4102], ["N", 0.1667, 0.8333, 0.4102], ["N", 0.0, 0.0, 0.4102], ["N", 0.1667, 0.3333, 0.4102], ["N", 0.3333, 0.6667, 0.4102], ["N", 0.3333, 0.1667, 0.4102], ["N", 0.5, 0.5, 0.4102], ["N", 0.6667, 0.8333, 0.4102], ["N", 0.5, 0.0, 0.4102], ["N", 0.6667, 0.3333, 0.4102], ["N", 0.8333, 0.6667, 0.4102], ["N", 0.8333, 0.1667, 0.4102], ["Ga", 0.0, 0.5, 0.3693], ["Ga", 0.1667, 0.8333, 0.3693], ["Ga", 0.0, 0.0, 0.3693], ["Ga", 0.1667, 0.3333, 0.3693], ["Ga", 0.3333, 0.6667, 0.3693], ["Ga", 0.3333, 0.1667, 0.3693], ["Ga", 0.5, 0.5, 0.3693], ["Ga", 0.6667, 0.8333, 0.3693], ["Ga", 0.5, 0.0, 0.3693], ["Ga", 0.6667, 0.3333, 0.3693], ["Ga", 0.8333, 0.6667, 0.3693], ["Ga", 0.8333, 0.1667, 0.3693], ["N", 0.1667, 0.6667, 0.3559], ["N", 0.3333, 1.0, 0.3559], ["N", 0.1667, 0.1667, 0.3559], ["N", 0.3333, 0.5, 0.3559], ["N", 0.5, 0.8333, 0.3559], ["N", 0.5, 0.3333, 0.3559], ["N", 0.6667, 0.6667, 0.3559], ["N", 0.8333, 1.0, 0.3559], ["N", 0.6667, 0.1667, 0.3559], ["N", 0.8333, 0.5, 0.3559], ["N", 0.0, 0.8333, 0.3559], ["N", 1.0, 0.3333, 0.3559], ["H", 0.3333, 1.0, 0.3346], ["H", 0.1667, 0.1667, 0.3346], ["H", 0.3333, 0.5, 0.3346], ["H", 0.5, 0.8333, 0.3346], ["H", 0.6667, 0.6667, 0.3346], ["H", 0.6667, 0.1667, 0.3346], ["H", 0.8333, 0.5, 0.3346], ["H", 0.0, 0.8333, 0.3346], ["H", 1.0, 0.3333, 0.3346], ["Ga", 0.0055, 0.5009, 0.0021], ["Ga", 0.1691, 0.8288, 0.9985], ["Ga", 0.0059, 0.9958, 0.9982], ["Ga", 0.1634, 0.3255, 0.9993], ["Ga", 0.3315, 0.6617, 0.9973], ["Ga", 0.3351, 0.1683, 0.0004], ["Ga", 0.5056, 0.5008, 0.9982], ["Ga", 0.6736, 0.8351, 0.9972], ["Ga", 0.4974, 0.9958, 0.0082], ["Ga", 0.6731, 0.3355, 0.0033], ["Ga", 0.8368, 0.665, 0.0009], ["Ga", 0.8365, 0.166, 0.0088], ["N", 0.1724, 0.6665, 0.0138], ["N", 0.333, 0.9992, 0.0139], ["N", 0.1667, 0.1629, 0.0137], ["N", 0.3338, 0.4962, 0.0117], ["N", 0.5024, 0.8298, 0.0119], ["N", 0.5041, 0.3339, 0.0137], ["N", 0.6699, 0.6696, 0.0126], ["N", 0.8382, 0.999, 0.0131], ["N", 0.6664, 0.1626, 0.0148], ["N", 0.8386, 0.5009, 0.0158], ["N", 0.0044, 0.8311, 0.0131], ["N", 0.0018, 0.3332, 0.0148], ["Ga", 0.1683, 0.6677, 0.0542], ["Ga", 0.3304, 0.9998, 0.0552], ["Ga", 0.166, 0.1661, 0.0541], ["Ga", 0.3337, 0.4995, 0.0531], ["Ga", 0.5, 0.8295, 0.0544], ["Ga", 0.4996, 0.3341, 0.0544], ["Ga", 0.6668, 0.6663, 0.0537], ["Ga", 0.8342, 0.9967, 0.0548], ["Ga", 0.6665, 0.1677, 0.0567], ["Ga", 0.8348, 0.5014, 0.0555], ["Ga", 0.0008, 0.833, 0.0539], ["Ga", 0.0031, 0.336, 0.0557], ["N", 0.0, 0.5, 0.0677], ["N", 0.1667, 0.8333, 0.0677], ["N", 0.0, 0.0, 0.0677], ["N", 0.1667, 0.3333, 0.0677], ["N", 0.3333, 0.6667, 0.0677], ["N", 0.3333, 0.1667, 0.0677], ["N", 0.5, 0.5, 0.0677], ["N", 0.6667, 0.8333, 0.0677], ["N", 0.5, 0.0, 0.0677], ["N", 0.6667, 0.3333, 0.0677], ["N", 0.8333, 0.6667, 0.0677], ["N", 0.8333, 0.1667, 0.0677], ["Ga", 0.0, 0.5, 0.1086], ["Ga", 0.1667, 0.8333, 0.1086], ["Ga", 0.0, 0.0, 0.1086], ["Ga", 0.1667, 0.3333, 0.1086], ["Ga", 0.3333, 0.6667, 0.1086], ["Ga", 0.3333, 0.1667, 0.1086], ["Ga", 0.5, 0.5, 0.1086], ["Ga", 0.6667, 0.8333, 0.1086], ["Ga", 0.5, 0.0, 0.1086], ["Ga", 0.6667, 0.3333, 0.1086], ["Ga", 0.8333, 0.6667, 0.1086], ["Ga", 0.8333, 0.1667, 0.1086], ["N", 0.1667, 0.6667, 0.1219], ["N", 0.3333, 1.0, 0.1219], ["N", 0.1667, 0.1667, 0.1219], ["N", 0.3333, 0.5, 0.1219], ["N", 0.5, 0.8333, 0.1219], ["N", 0.5, 0.3333, 0.1219], ["N", 0.6667, 0.6667, 0.1219], ["N", 0.8333, 1.0, 0.1219], ["N", 0.6667, 0.1667, 0.1219], ["N", 0.8333, 0.5, 0.1219], ["N", 0.0, 0.8333, 0.1219], ["N", 1.0, 0.3333, 0.1219], ["Ga", 0.1667, 0.6667, 0.1628], ["Ga", 0.3333, 1.0, 0.1628], ["Ga", 0.1667, 0.1667, 0.1628], ["Ga", 0.3333, 0.5, 0.1628], ["Ga", 0.5, 0.8333, 0.1628], ["Ga", 0.5, 0.3333, 0.1628], ["Ga", 0.6667, 0.6667, 0.1628], ["Ga", 0.8333, 1.0, 0.1628], ["Ga", 0.6667, 0.1667, 0.1628], ["Ga", 0.8333, 0.5, 0.1628], ["Ga", 0.0, 0.8333, 0.1628], ["Ga", 1.0, 0.3333, 0.1628], ["N", 0.0, 0.5, 0.1762], ["N", 0.1667, 0.8333, 0.1762], ["N", 0.0, 0.0, 0.1762], ["N", 0.1667, 0.3333, 0.1762], ["N", 0.3333, 0.6667, 0.1762], ["N", 0.3333, 0.1667, 0.1762], ["N", 0.5, 0.5, 0.1762], ["N", 0.6667, 0.8333, 0.1762], ["N", 0.5, 0.0, 0.1762], ["N", 0.6667, 0.3333, 0.1762], ["N", 0.8333, 0.6667, 0.1762], ["N", 0.8333, 0.1667, 0.1762], ["Ga", 0.0, 0.5, 0.2171], ["Ga", 0.1667, 0.8333, 0.2171], ["Ga", 0.0, 0.0, 0.2171], ["Ga", 0.1667, 0.3333, 0.2171], ["Ga", 0.3333, 0.6667, 0.2171], ["Ga", 0.3333, 0.1667, 0.2171], ["Ga", 0.5, 0.5, 0.2171], ["Ga", 0.6667, 0.8333, 0.2171], ["Ga", 0.5, 0.0, 0.2171], ["Ga", 0.6667, 0.3333, 0.2171], ["Ga", 0.8333, 0.6667, 0.2171], ["Ga", 0.8333, 0.1667, 0.2171], ["N", 0.1667, 0.6667, 0.2305], ["N", 0.3333, 1.0, 0.2305], ["N", 0.1667, 0.1667, 0.2305], ["N", 0.3333, 0.5, 0.2305], ["N", 0.5, 0.8333, 0.2305], ["N", 0.5, 0.3333, 0.2305], ["N", 0.6667, 0.6667, 0.2305], ["N", 0.8333, 1.0, 0.2305], ["N", 0.6667, 0.1667, 0.2305], ["N", 0.8333, 0.5, 0.2305], ["N", 0.0, 0.8333, 0.2305], ["N", 1.0, 0.3333, 0.2305], ["H", 0.3333, 1.0, 0.2518], ["H", 0.1667, 0.1667, 0.2518], ["H", 0.3333, 0.5, 0.2518], ["H", 0.5, 0.8333, 0.2518], ["H", 0.6667, 0.6667, 0.2518], ["H", 0.6667, 0.1667, 0.2518], ["H", 0.8333, 0.5, 0.2518], ["H", 0.0, 0.8333, 0.2518], ["H", 1.0, 0.3333, 0.2518], ["O", 0.1986, 0.2719, 0.7579], ["La", 0.8719, 0.5393, 0.6494], ["La", 0.431, 0.2249, 0.817], ["La", 0.7453, 0.2049, 0.81], ["La", 0.1509, 0.7091, 0.713], ["O", 0.9895, 0.9991, 0.6251], ["O", 0.2088, 0.9865, 0.8157], ["O", 0.2741, 0.5038, 0.8221], ["La", 0.4484, 0.4062, 0.7495], ["O", 0.8284, 0.5786, 0.7582], ["O", 0.8179, 0.6803, 0.6261], ["La", 0.451, 0.0657, 0.7089], ["O", 0.3793, 0.5792, 0.7512], ["O", 0.5373, 0.6672, 0.8203], ["La", 0.2716, 0.9012, 0.776], ["Be", 0.0498, 0.8047, 0.8178], ["La", 0.0257, 0.9467, 0.8656], ["O", 0.6004, 0.0004, 0.6858], ["O", 0.6216, 0.2956, 0.6845], ["La", 0.7701, 0.7228, 0.9266], ["O", 0.5078, 0.0569, 0.7901], ["O", 0.9993, 0.9776, 0.9603], ["O", 0.3391, 0.1705, 0.9627], ["O", 0.328, 0.6612, 0.9589], ["O", 0.9992, 0.0943, 0.6851], ["La", 0.1845, 0.033, 0.6509], ["O", 0.6585, 0.4653, 0.8425], ["O", 0.5145, 0.4973, 0.96], ["O", 0.9997, 0.762, 0.9092], ["O", 0.7239, 0.8366, 0.7016], ["O", 0.3352, 0.2952, 0.8526], ["La", 0.1633, 0.4526, 0.7754], ["O", 0.6667, 0.7044, 0.7641], ["La", 0.5375, 0.8168, 0.7763], ["O", 0.7726, 0.7528, 0.875], ["O", 0.1052, 0.88, 0.7377], ["O", 0.2504, 0.612, 0.6843], ["O", 0.2192, 0.525, 0.895], ["La", 0.3121, 0.4594, 0.9348], ["La", 0.7907, 0.3988, 0.7219], ["La", 0.1875, 0.001, 0.9312], ["O", 0.6617, 0.1702, 0.7416], ["La", 0.1455, 0.1037, 0.7246], ["Be", 0.3742, 0.6707, 0.8282], ["Be", 0.5191, 0.6952, 0.6325], ["O", 0.3204, 0.1925, 0.689], ["O", 0.4509, 0.4222, 0.7981], ["O", 0.6761, 0.361, 0.6268], ["La", 0.4763, 0.6795, 0.703], ["O", 0.0359, 0.5388, 0.7504], ["O", 0.5528, 0.109, 0.9245], ["La", 0.7158, 0.1998, 0.8884], ["La", 0.5416, 0.3111, 0.9364], ["O", 0.6456, 0.835, 0.6221], ["O", 0.3729, 0.1842, 0.6264], ["La", 0.0477, 0.3091, 0.6558], ["O", 0.8933, 0.3074, 0.6925], ["O", 0.8765, 0.3676, 0.8515], ["O", 0.6311, 0.3211, 0.7855], ["O", 0.8331, 0.6245, 0.9633], ["La", 0.8426, 0.7649, 0.7313], ["La", 0.5227, 0.5184, 0.8716], ["Be", 0.9732, 0.6098, 0.7689], ["La", 0.276, 0.7532, 0.6439], ["O", 0.9904, 0.5042, 0.9639], ["O", 0.9082, 0.6258, 0.6954], ["O", 0.9158, 0.0039, 0.7472], ["O", 0.0438, 0.7045, 0.7937], ["O", 0.4025, 0.1527, 0.7518], ["O", 0.7312, 0.9788, 0.8042], ["La", 0.0725, 0.3391, 0.8603], ["La", 0.802, 0.0771, 0.7133], ["O", 0.7206, 0.344, 0.9664], ["O", 0.3562, 0.7716, 0.8075], ["O", 0.2098, 0.3266, 0.6263], ["O", 0.5954, 0.0648, 0.8502], ["O", 0.9751, 0.2677, 0.7989], ["La", 0.4886, 0.3828, 0.6626], ["La", 0.7228, 0.6027, 0.7998], ["O", 0.1964, 0.8343, 0.9609], ["O", 0.0405, 0.5115, 0.6277], ["O", 0.0786, 0.7648, 0.8496], ["O", 0.2824, 0.0602, 0.8806], ["Be", 0.3589, 0.6719, 0.8892], ["O", 0.1368, 0.8281, 0.6243], ["La", 0.8699, 0.5747, 0.8671], ["O", 0.7154, 0.992, 0.9006], ["Be", 0.8457, 0.4912, 0.9623], ["O", 0.9434, 0.2889, 0.9028], ["O", 0.3767, 0.6449, 0.6199], ["O", 0.4926, 0.6662, 0.9071], ["Be", 0.4148, 0.5188, 0.8129], ["O", 0.3273, 0.7997, 0.9017], ["La", 0.9275, 0.1232, 0.9343], ["La", 0.8027, 0.8536, 0.6535], ["O", 0.4132, 0.7278, 0.8588], ["O", 0.9428, 0.0889, 0.8477], ["O", 0.1218, 0.3021, 0.9622], ["La", 0.6836, 0.8925, 0.8528], ["O", 0.2576, 0.8971, 0.6804], ["O", 0.698, 0.4966, 0.9042], ["O", 0.0575, 0.0816, 0.9057], ["O", 0.3791, 0.8459, 0.7373], ["Be", 0.5547, 0.1763, 0.7662], ["La", 0.3298, 0.8922, 0.8551], ["La", 0.5197, 0.8814, 0.9317], ["O", 0.915, 0.8279, 0.8182], ["Be", 0.3218, 0.2162, 0.88], ["O", 0.548, 0.6324, 0.6579], ["La", 0.6389, 0.1416, 0.6468], ["La", 0.9663, 0.0518, 0.7959], ["O", 0.5302, 0.5016, 0.7075], ["La", 0.1247, 0.6505, 0.9279], ["O", 0.4617, 0.9618, 0.6236], ["O", 0.6933, 0.8652, 0.9595], ["O", 0.8475, 0.182, 0.6273], ["O", 0.3811, 0.3238, 0.9047]]}, "structure_after_r2scan": {"lattice_angstrom": [[9.567, 5.524, 0.0], [-9.567, 5.524, 0.0], [0.0, 0.0, 47.848]], "sites_fractional": [["Ga", 0.0098, 0.5015, 0.5882], ["Ga", 0.1628, 0.8371, 0.5863], ["Ga", 0.9981, 0.0007, 0.5862], ["Ga", 0.1719, 0.3291, 0.5889], ["Ga", 0.3382, 0.6667, 0.584], ["Ga", 0.3395, 0.1701, 0.5883], ["Ga", 0.5007, 0.5019, 0.5784], ["Ga", 0.6647, 0.8397, 0.584], ["Ga", 0.4958, 0.9978, 0.5859], ["Ga", 0.6718, 0.3413, 0.5885], ["Ga", 0.8343, 0.6731, 0.5875], ["Ga", 0.8382, 0.1705, 0.5885], ["N", 0.1706, 0.6706, 0.5735], ["N", 0.3321, 0.0027, 0.5728], ["N", 0.1704, 0.1648, 0.5735], ["N", 0.3311, 0.4957, 0.5716], ["N", 0.499, 0.8359, 0.5707], ["N", 0.5048, 0.3361, 0.573], ["N", 0.6676, 0.6705, 0.5722], ["N", 0.8335, 0.0045, 0.5726], ["N", 0.6684, 0.1709, 0.5748], ["N", 0.8406, 0.506, 0.5747], ["N", 0.9968, 0.8343, 0.5722], ["N", 0.0065, 0.3345, 0.5741], ["Ga", 0.1663, 0.6673, 0.5326], ["Ga", 0.3328, 0.0002, 0.5325], ["Ga", 0.1674, 0.1665, 0.533], ["Ga", 0.3305, 0.4985, 0.5311], ["Ga", 0.4998, 0.8343, 0.5312], ["Ga", 0.5004, 0.3308, 0.5317], ["Ga", 0.6692, 0.6689, 0.5312], ["Ga", 0.8343, 0.0019, 0.5322], ["Ga", 0.6673, 0.1671, 0.5334], ["Ga", 0.835, 0.501, 0.5334], ["Ga", 0.9998, 0.8338, 0.5322], ["Ga", 0.001, 0.3335, 0.5332], ["N", 0.0, 0.5, 0.5187], ["N", 0.1667, 0.8333, 0.5187], ["N", 0.0, 0.0, 0.5187], ["N", 0.1667, 0.3333, 0.5187], ["N", 0.3333, 0.6667, 0.5187], ["N", 0.3333, 0.1667, 0.5187], ["N", 0.5, 0.5, 0.5187], ["N", 0.6667, 0.8333, 0.5187], ["N", 0.5, 0.0, 0.5187], ["N", 0.6667, 0.3333, 0.5187], ["N", 0.8333, 0.6667, 0.5187], ["N", 0.8333, 0.1667, 0.5187], ["Ga", 0.0, 0.5, 0.4778], ["Ga", 0.1667, 0.8333, 0.4778], ["Ga", 0.0, 0.0, 0.4778], ["Ga", 0.1667, 0.3333, 0.4778], ["Ga", 0.3333, 0.6667, 0.4778], ["Ga", 0.3333, 0.1667, 0.4778], ["Ga", 0.5, 0.5, 0.4778], ["Ga", 0.6667, 0.8333, 0.4778], ["Ga", 0.5, 0.0, 0.4778], ["Ga", 0.6667, 0.3333, 0.4778], ["Ga", 0.8333, 0.6667, 0.4778], ["Ga", 0.8333, 0.1667, 0.4778], ["N", 0.1667, 0.6667, 0.4644], ["N", 0.3333, 1.0, 0.4644], ["N", 0.1667, 0.1667, 0.4644], ["N", 0.3333, 0.5, 0.4644], ["N", 0.5, 0.8333, 0.4644], ["N", 0.5, 0.3333, 0.4644], ["N", 0.6667, 0.6667, 0.4644], ["N", 0.8333, 1.0, 0.4644], ["N", 0.6667, 0.1667, 0.4644], ["N", 0.8333, 0.5, 0.4644], ["N", 0.0, 0.8333, 0.4644], ["N", 1.0, 0.3333, 0.4644], ["Ga", 0.1667, 0.6667, 0.4235], ["Ga", 0.3333, 1.0, 0.4235], ["Ga", 0.1667, 0.1667, 0.4235], ["Ga", 0.3333, 0.5, 0.4235], ["Ga", 0.5, 0.8333, 0.4235], ["Ga", 0.5, 0.3333, 0.4235], ["Ga", 0.6667, 0.6667, 0.4235], ["Ga", 0.8333, 1.0, 0.4235], ["Ga", 0.6667, 0.1667, 0.4235], ["Ga", 0.8333, 0.5, 0.4235], ["Ga", 0.0, 0.8333, 0.4235], ["Ga", 1.0, 0.3333, 0.4235], ["N", 0.0, 0.5, 0.4102], ["N", 0.1667, 0.8333, 0.4102], ["N", 0.0, 0.0, 0.4102], ["N", 0.1667, 0.3333, 0.4102], ["N", 0.3333, 0.6667, 0.4102], ["N", 0.3333, 0.1667, 0.4102], ["N", 0.5, 0.5, 0.4102], ["N", 0.6667, 0.8333, 0.4102], ["N", 0.5, 0.0, 0.4102], ["N", 0.6667, 0.3333, 0.4102], ["N", 0.8333, 0.6667, 0.4102], ["N", 0.8333, 0.1667, 0.4102], ["Ga", 0.0, 0.5, 0.3693], ["Ga", 0.1667, 0.8333, 0.3693], ["Ga", 0.0, 0.0, 0.3693], ["Ga", 0.1667, 0.3333, 0.3693], ["Ga", 0.3333, 0.6667, 0.3693], ["Ga", 0.3333, 0.1667, 0.3693], ["Ga", 0.5, 0.5, 0.3693], ["Ga", 0.6667, 0.8333, 0.3693], ["Ga", 0.5, 0.0, 0.3693], ["Ga", 0.6667, 0.3333, 0.3693], ["Ga", 0.8333, 0.6667, 0.3693], ["Ga", 0.8333, 0.1667, 0.3693], ["N", 0.1667, 0.6667, 0.3559], ["N", 0.3333, 1.0, 0.3559], ["N", 0.1667, 0.1667, 0.3559], ["N", 0.3333, 0.5, 0.3559], ["N", 0.5, 0.8333, 0.3559], ["N", 0.5, 0.3333, 0.3559], ["N", 0.6667, 0.6667, 0.3559], ["N", 0.8333, 1.0, 0.3559], ["N", 0.6667, 0.1667, 0.3559], ["N", 0.8333, 0.5, 0.3559], ["N", 0.0, 0.8333, 0.3559], ["N", 1.0, 0.3333, 0.3559], ["H", 0.3333, 1.0, 0.3346], ["H", 0.1667, 0.1667, 0.3346], ["H", 0.3333, 0.5, 0.3346], ["H", 0.5, 0.8333, 0.3346], ["H", 0.6667, 0.6667, 0.3346], ["H", 0.6667, 0.1667, 0.3346], ["H", 0.8333, 0.5, 0.3346], ["H", 0.0, 0.8333, 0.3346], ["H", 1.0, 0.3333, 0.3346], ["Ga", 0.0023, 0.5013, 0.0012], ["Ga", 0.166, 0.829, 0.9972], ["Ga", 0.0056, 0.9966, 0.9979], ["Ga", 0.1597, 0.3243, 0.9989], ["Ga", 0.3287, 0.6622, 0.9975], ["Ga", 0.3326, 0.1679, 0.9996], ["Ga", 0.5006, 0.5005, 0.9979], ["Ga", 0.673, 0.8383, 0.9966], ["Ga", 0.4957, 0.9964, 0.0076], ["Ga", 0.6699, 0.335, 0.0023], ["Ga", 0.8336, 0.6659, 0.9996], ["Ga", 0.8361, 0.1665, 0.0078], ["N", 0.1689, 0.6672, 0.0134], ["N", 0.3305, 0.9984, 0.0136], ["N", 0.1658, 0.1636, 0.0137], ["N", 0.3297, 0.4958, 0.012], ["N", 0.5009, 0.8305, 0.0121], ["N", 0.5016, 0.3337, 0.0134], ["N", 0.6671, 0.6703, 0.012], ["N", 0.8381, 0.0001, 0.0134], ["N", 0.6657, 0.1633, 0.0144], ["N", 0.8353, 0.5011, 0.0152], ["N", 0.0017, 0.83, 0.0129], ["N", 0.9999, 0.3346, 0.0147], ["Ga", 0.1676, 0.6677, 0.0537], ["Ga", 0.3298, 0.9996, 0.0546], ["Ga", 0.166, 0.1662, 0.0538], ["Ga", 0.3329, 0.4992, 0.0529], ["Ga", 0.5, 0.8297, 0.0541], ["Ga", 0.4993, 0.334, 0.0539], ["Ga", 0.6667, 0.6665, 0.0531], ["Ga", 0.8344, 0.9972, 0.0545], ["Ga", 0.6666, 0.1678, 0.0561], ["Ga", 0.8345, 0.5017, 0.0548], ["Ga", 0.0003, 0.8325, 0.0534], ["Ga", 0.0028, 0.3361, 0.0553], ["N", 0.0, 0.5, 0.0677], ["N", 0.1667, 0.8333, 0.0677], ["N", 0.0, 0.0, 0.0677], ["N", 0.1667, 0.3333, 0.0677], ["N", 0.3333, 0.6667, 0.0677], ["N", 0.3333, 0.1667, 0.0677], ["N", 0.5, 0.5, 0.0677], ["N", 0.6667, 0.8333, 0.0677], ["N", 0.5, 0.0, 0.0677], ["N", 0.6667, 0.3333, 0.0677], ["N", 0.8333, 0.6667, 0.0677], ["N", 0.8333, 0.1667, 0.0677], ["Ga", 0.0, 0.5, 0.1086], ["Ga", 0.1667, 0.8333, 0.1086], ["Ga", 0.0, 0.0, 0.1086], ["Ga", 0.1667, 0.3333, 0.1086], ["Ga", 0.3333, 0.6667, 0.1086], ["Ga", 0.3333, 0.1667, 0.1086], ["Ga", 0.5, 0.5, 0.1086], ["Ga", 0.6667, 0.8333, 0.1086], ["Ga", 0.5, 0.0, 0.1086], ["Ga", 0.6667, 0.3333, 0.1086], ["Ga", 0.8333, 0.6667, 0.1086], ["Ga", 0.8333, 0.1667, 0.1086], ["N", 0.1667, 0.6667, 0.1219], ["N", 0.3333, 1.0, 0.1219], ["N", 0.1667, 0.1667, 0.1219], ["N", 0.3333, 0.5, 0.1219], ["N", 0.5, 0.8333, 0.1219], ["N", 0.5, 0.3333, 0.1219], ["N", 0.6667, 0.6667, 0.1219], ["N", 0.8333, 1.0, 0.1219], ["N", 0.6667, 0.1667, 0.1219], ["N", 0.8333, 0.5, 0.1219], ["N", 0.0, 0.8333, 0.1219], ["N", 1.0, 0.3333, 0.1219], ["Ga", 0.1667, 0.6667, 0.1628], ["Ga", 0.3333, 1.0, 0.1628], ["Ga", 0.1667, 0.1667, 0.1628], ["Ga", 0.3333, 0.5, 0.1628], ["Ga", 0.5, 0.8333, 0.1628], ["Ga", 0.5, 0.3333, 0.1628], ["Ga", 0.6667, 0.6667, 0.1628], ["Ga", 0.8333, 1.0, 0.1628], ["Ga", 0.6667, 0.1667, 0.1628], ["Ga", 0.8333, 0.5, 0.1628], ["Ga", 0.0, 0.8333, 0.1628], ["Ga", 1.0, 0.3333, 0.1628], ["N", 0.0, 0.5, 0.1762], ["N", 0.1667, 0.8333, 0.1762], ["N", 0.0, 0.0, 0.1762], ["N", 0.1667, 0.3333, 0.1762], ["N", 0.3333, 0.6667, 0.1762], ["N", 0.3333, 0.1667, 0.1762], ["N", 0.5, 0.5, 0.1762], ["N", 0.6667, 0.8333, 0.1762], ["N", 0.5, 0.0, 0.1762], ["N", 0.6667, 0.3333, 0.1762], ["N", 0.8333, 0.6667, 0.1762], ["N", 0.8333, 0.1667, 0.1762], ["Ga", 0.0, 0.5, 0.2171], ["Ga", 0.1667, 0.8333, 0.2171], ["Ga", 0.0, 0.0, 0.2171], ["Ga", 0.1667, 0.3333, 0.2171], ["Ga", 0.3333, 0.6667, 0.2171], ["Ga", 0.3333, 0.1667, 0.2171], ["Ga", 0.5, 0.5, 0.2171], ["Ga", 0.6667, 0.8333, 0.2171], ["Ga", 0.5, 0.0, 0.2171], ["Ga", 0.6667, 0.3333, 0.2171], ["Ga", 0.8333, 0.6667, 0.2171], ["Ga", 0.8333, 0.1667, 0.2171], ["N", 0.1667, 0.6667, 0.2305], ["N", 0.3333, 1.0, 0.2305], ["N", 0.1667, 0.1667, 0.2305], ["N", 0.3333, 0.5, 0.2305], ["N", 0.5, 0.8333, 0.2305], ["N", 0.5, 0.3333, 0.2305], ["N", 0.6667, 0.6667, 0.2305], ["N", 0.8333, 1.0, 0.2305], ["N", 0.6667, 0.1667, 0.2305], ["N", 0.8333, 0.5, 0.2305], ["N", 0.0, 0.8333, 0.2305], ["N", 1.0, 0.3333, 0.2305], ["H", 0.3333, 1.0, 0.2518], ["H", 0.1667, 0.1667, 0.2518], ["H", 0.3333, 0.5, 0.2518], ["H", 0.5, 0.8333, 0.2518], ["H", 0.6667, 0.6667, 0.2518], ["H", 0.6667, 0.1667, 0.2518], ["H", 0.8333, 0.5, 0.2518], ["H", 0.0, 0.8333, 0.2518], ["H", 1.0, 0.3333, 0.2518], ["O", 0.1482, 0.2502, 0.7574], ["La", 0.875, 0.5453, 0.6498], ["La", 0.3932, 0.2355, 0.8183], ["La", 0.7218, 0.2062, 0.8102], ["La", 0.1314, 0.7055, 0.715], ["O", 0.9778, 0.9916, 0.624], ["O", 0.1747, 0.0293, 0.8121], ["O", 0.2457, 0.5224, 0.8227], ["La", 0.4115, 0.3891, 0.7474], ["O", 0.8114, 0.581, 0.7588], ["O", 0.8135, 0.6792, 0.6257], ["La", 0.4299, 0.057, 0.7107], ["O", 0.334, 0.5575, 0.7449], ["O", 0.5085, 0.6659, 0.8188], ["La", 0.2435, 0.9101, 0.7788], ["Be", 0.0053, 0.7415, 0.8171], ["La", 0.0261, 0.9469, 0.8585], ["O", 0.5688, 0.9841, 0.6864], ["O", 0.5915, 0.279, 0.6861], ["La", 0.7844, 0.7415, 0.9229], ["O", 0.4746, 0.0856, 0.7951], ["O", 0.002, 0.9761, 0.9605], ["O", 0.3323, 0.1636, 0.9621], ["O", 0.3233, 0.6646, 0.9596], ["O", 0.9754, 0.0836, 0.6834], ["La", 0.1736, 0.0485, 0.6507], ["O", 0.6108, 0.4516, 0.841], ["O", 0.4939, 0.4903, 0.9602], ["O", 0.9779, 0.7293, 0.9053], ["O", 0.7072, 0.8374, 0.7], ["O", 0.2849, 0.3084, 0.8546], ["La", 0.1402, 0.4517, 0.7742], ["O", 0.6248, 0.6983, 0.7609], ["La", 0.5179, 0.8239, 0.7759], ["O", 0.7484, 0.7451, 0.8732], ["O", 0.0781, 0.869, 0.7395], ["O", 0.2399, 0.6269, 0.6841], ["O", 0.2087, 0.5303, 0.8938], ["La", 0.2956, 0.4629, 0.9349], ["La", 0.7591, 0.3942, 0.7233], ["La", 0.1874, 0.9999, 0.9294], ["O", 0.6322, 0.1665, 0.7448], ["La", 0.1193, 0.0886, 0.7239], ["Be", 0.3617, 0.6843, 0.8288], ["Be", 0.5052, 0.6902, 0.6328], ["O", 0.2946, 0.2163, 0.6892], ["O", 0.389, 0.4163, 0.7959], ["O", 0.6759, 0.3645, 0.627], ["La", 0.4631, 0.6749, 0.7037], ["O", 0.9943, 0.5101, 0.7477], ["O", 0.5288, 0.1084, 0.9219], ["La", 0.7142, 0.2034, 0.8893], ["La", 0.5312, 0.3176, 0.9352], ["O", 0.6356, 0.8245, 0.6216], ["O", 0.3683, 0.1884, 0.6264], ["La", 0.0419, 0.3158, 0.6569], ["O", 0.8559, 0.2915, 0.6879], ["O", 0.8503, 0.3665, 0.8516], ["O", 0.5839, 0.3417, 0.7791], ["O", 0.8228, 0.6229, 0.962], ["La", 0.8129, 0.7532, 0.7307], ["La", 0.5005, 0.528, 0.8724], ["Be", 0.9488, 0.5925, 0.7678], ["La", 0.2916, 0.7847, 0.6468], ["O", 0.9811, 0.5019, 0.9633], ["O", 0.89, 0.6194, 0.6958], ["O", 0.8873, 0.9935, 0.7462], ["O", 0.0387, 0.676, 0.7922], ["O", 0.3649, 0.1417, 0.7505], ["O", 0.7127, 0.9875, 0.8021], ["La", 0.0635, 0.3458, 0.8566], ["La", 0.7819, 0.0717, 0.7127], ["O", 0.7111, 0.3428, 0.9652], ["O", 0.3528, 0.7971, 0.8099], ["O", 0.1926, 0.3152, 0.6264], ["O", 0.593, 0.067, 0.851], ["O", 0.9581, 0.2746, 0.8008], ["La", 0.4819, 0.3856, 0.664], ["La", 0.671, 0.5842, 0.7969], ["O", 0.1873, 0.8334, 0.9595], ["O", 0.0315, 0.5061, 0.6269], ["O", 0.0789, 0.7604, 0.846], ["O", 0.271, 0.0743, 0.8761], ["Be", 0.3467, 0.679, 0.8894], ["O", 0.1426, 0.8378, 0.6243], ["La", 0.8406, 0.576, 0.8636], ["O", 0.7043, 0.9927, 0.9017], ["Be", 0.837, 0.4907, 0.9618], ["O", 0.9453, 0.2778, 0.9013], ["O", 0.3628, 0.6496, 0.6211], ["O", 0.4751, 0.6727, 0.908], ["Be", 0.3763, 0.5194, 0.8134], ["O", 0.3134, 0.8054, 0.9015], ["La", 0.9173, 0.1089, 0.9329], ["La", 0.7939, 0.8528, 0.6536], ["O", 0.4099, 0.7363, 0.8596], ["O", 0.9268, 0.0799, 0.845], ["O", 0.1097, 0.295, 0.9622], ["La", 0.6783, 0.8982, 0.8516], ["O", 0.2301, 0.9048, 0.6826], ["O", 0.6749, 0.4986, 0.9024], ["O", 0.0011, 0.0047, 0.9055], ["O", 0.3539, 0.8471, 0.7413], ["Be", 0.5173, 0.1852, 0.7671], ["La", 0.3374, 0.9059, 0.8554], ["La", 0.5086, 0.8837, 0.932], ["O", 0.8809, 0.7696, 0.8188], ["Be", 0.2957, 0.2255, 0.8795], ["O", 0.5294, 0.6246, 0.6582], ["La", 0.6461, 0.1547, 0.6498], ["La", 0.9605, 0.0693, 0.7928], ["O", 0.5442, 0.509, 0.7096], ["La", 0.1096, 0.6434, 0.9257], ["O", 0.4756, 0.9773, 0.6237], ["O", 0.6953, 0.8844, 0.9597], ["O", 0.8467, 0.1831, 0.627], ["O", 0.3525, 0.3155, 0.9061]]}, "definitions": "The barrier for holes is the channel's valence edge less the insulator's, and that for electrons is the insulator's conduction edge less the channel's. By our own rule, the glass's valence edge passes over one filled level for every 20 anions, which in oxides usually puts it 0.2 to 0.7 eV under the highest, and with nitrogen can put it further. Its conduction edge passes over up to as many empty levels that are spread over fewer than ten atoms.", "run_times": ["r²SCAN and HSE06 on the channel's crystal (4 atoms): 11 s on 16 vCPUs (Intel Xeon).", "melt, quench and vibrations of the glass with PET-MAD, 6 runs (96 atoms): 1,559 to 2,398 s each on 4 vCPUs (AMD EPYC).", "r²SCAN relaxation of the glass in the DFT code, 6 runs (96 atoms): 263 to 1,312 s each on 16 vCPUs (Intel Xeon).", "levels of the glass in the DFT code, once with HSE06 and twice with dielectric-dependent PBE0, 6 runs (96 atoms): 370 to 572 s each on 16 vCPUs (Intel Xeon).", "melt and quench of the insulator on the channel with PET-MAD, 10 runs (285 atoms): 829 to 1,765 s each on 16 vCPUs (AMD EPYC, Intel Xeon).", "r²SCAN relaxation of the stack in the DFT code, 10 runs (375 atoms): 429 to 1,520 s each on 16 vCPUs (Intel Xeon)."]}